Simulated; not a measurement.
{"material": "amorphous SiO₂/largely crystalline HfO₂ with an oxide layer of 50% Eu and 50% Zr", "family": "dipole layers between amorphous silica and largely crystalline hafnia", "design": {"dopant": "Zr", "codopant": "Eu", "share": 50}, "added_cations_1e14_per_cm2": {"Eu": 3.63, "Zr": 3.63}, "method": "Learned potentials made this structure. NEP89 quenched the two films, and PET-MAD relaxed them, and then, with every mass set to 25 u, melted the middle of the stack at 5000 K, held it at 3200 K for 4.5 ps, cooled it to 1400 K in 9 ps and then to 100 K, and relaxed it. r²SCAN in VASP at 420 eV (PAW, Γ point, dipole correction) then relaxed it for up to 12 steps, towards 0.12 eV/Å. Atoms tagged 0 stayed where the potentials put them, and those tagged 2 moved as one body. A threshold shift is the vacuum step of a blank, which is the same stack with a layer of HfO₂, less this stack's. The learned potential is poor for open 4f shells, so it melted Y in place of Eu, and only the DFT relaxation tells the two apart. There Eu is trivalent, with its 4f electrons held in the core, so their levels are left out of the gap. Our DFT code has no PAW file of Eu, Gd or Yb with 4f in the core, so VASP calculated these cells. The undoped ones are our DFT code's.", "check_against_measurements": "This method missed its check: for six elements, differences between mean shifts were 0.32 V off, where 0.25 was allowed and predicting no change gives 0.44. That supports a large change's direction, and not its size. The other quantities are unchecked. No measured shift was compared for Eu. No measured shift was compared for Zr.", "limits": "There is no silicon channel, gate metal or fixed charge, and the layer was put at the interface by hand. The potentials have no explicit long-range electrostatics. PET-MAD's energies favour large dipoles more than r²SCAN's do, so it probably exaggerates differences between layers. The slab's free faces can set its gap. The melt's height is fixed by an assumed volume for each oxide, which the added thickness mostly repeats.", "note": "This is one small glass. Its step scatters from glass to glass by 0.6 to 1.2 V, depending on the layer, so only the mean of many is a prediction. A state's shares are of its weight inside VASP's PAW spheres, and another division would give other shares.", "zero_of_the_shifts": "The blank only adds HfO₂ to HfO₂, which should shift nothing, yet its vacuum step lies 0.26 ± 0.05 V from that of the stack with no layer, for an unknown cause. So the zero of these shifts is unsure by about that much, and those from the blank were mostly more negative than the measured ones.", "threshold_shift_of_all_cells_V": {"mean": -0.274, "standard_error": 0.07, "cells": 127, "mean_from_the_stack_with_no_layer": -0.013}, "r2SCAN": {"vacuum_step_hafnia_less_silica_eV": -0.849, "slab_gap_eV": 4.457, "highest_filled_state_shares": {"Si": 0.0, "O": 0.93, "Hf": 0.05, "Eu": 0.02, "Zr": 0.01}, "lowest_empty_state_shares": {"Si": 0.0, "O": 0.15, "Hf": 0.83, "Eu": 0.01, "Zr": 0.01}, "threshold_shift_V": -0.418, "largest_force_left_eV_per_angstrom": 0.064, "dopants": {"Eu": {"effective_coordination_number": 5.33, "oxygen_bond_angstrom": 2.296, "share_of_its_oxygens_on_Si": 0.13, "share_of_its_oxygens_on_Hf": 0.87}, "Zr": {"effective_coordination_number": 5.13, "oxygen_bond_angstrom": 2.063, "share_of_its_oxygens_on_Si": 0.15, "share_of_its_oxygens_on_Hf": 0.7}}, "Si_O_Si_bridges": 46, "oxygens_on_one_Si": 4, "O_O_bonds": 0}, "structure_from_the_learned_potentials": {"cell_angstrom": [10.5, 10.5, 29.0], "elements": "Si O Si O O O O O O Si O O Si O O O Si O O O Si O O O Si O O O O O Si O Si Si Si Si Si Si O O O O O Si Si O O O Si O O Si O Si Si O O Si O Si O O O O Si O O O O O Si O O O O Hf O O O O Hf O O Hf O Hf Hf O O O O O Hf O Hf O Hf O Hf Hf Hf O Hf O Hf O Hf O Hf O O Hf O O Hf O Hf O O O O O O Hf Hf Hf Hf O O O O Hf O O O O O O O O O Hf O O Eu O O O O O O O O O Eu O O Eu Eu O Zr O Zr Zr Zr O", "tags": "1101011001111011100000001111101011110001110010010010100110011011100100011222211212221212111121121112121222112221121122111211122112222222111122121111111111111111111111", "positions_angstrom": [[9.501, 4.148, 13.149], [8.757, 2.766, 12.608], [9.562, 9.841, 6.343], [10.489, 8.845, 12.077], [8.583, 8.67, 5.735], [0.546, 3.596, 13.279], [2.144, 2.171, 11.85], [3.155, 3.699, 7.898], [9.185, 4.072, 5.638], [3.482, 5.632, 11.305], [2.698, 0.638, 9.651], [0.301, 0.568, 10.714], [7.996, 8.249, 9.447], [2.905, 9.26, 7.631], [3.972, 8.93, 10.125], [5.895, 3.515, 9.749], [2.762, 9.545, 9.238], [1.441, 1.63, 7.334], [7.373, 2.01, 5.818], [2.531, 6.176, 7.348], [7.741, 3.559, 6.269], [5.068, 5.57, 7.628], [2.299, 7.861, 5.408], [6.284, 1.317, 8.089], [1.594, 1.511, 10.465], [1.249, 2.847, 9.606], [9.369, 9.084, 9.598], [3.919, 7.029, 11.936], [7.585, 0.199, 12.289], [8.574, 0.166, 7.36], [6.907, 9.211, 11.925], [7.752, 3.458, 7.925], [3.964, 8.661, 11.747], [6.951, 2.528, 8.994], [5.909, 3.942, 11.322], [7.669, 1.787, 11.838], [7.122, 0.737, 6.833], [2.515, 6.272, 5.73], [0.587, 4.054, 7.354], [2.554, 6.516, 18.225], [6.267, 2.583, 12.147], [3.464, 5.7, 9.709], [2.121, 0.061, 5.43], [1.067, 1.28, 5.765], [8.007, 6.358, 11.654], [4.037, 5.784, 5.254], [10.129, 0.573, 5.43], [1.398, 8.855, 9.771], [3.575, 5.255, 8.182], [0.416, 9.106, 6.855], [6.849, 5.218, 11.661], [7.108, 8.424, 6.434], [9.278, 5.525, 12.289], [5.492, 5.781, 6.067], [1.964, 9.177, 6.305], [6.903, 9.068, 10.317], [5.368, 9.204, 12.407], [1.657, 3.068, 8.07], [7.347, 8.009, 7.993], [2.082, 3.604, 12.655], [8.265, 6.783, 10.12], [6.373, 9.893, 6.274], [2.092, 5.01, 11.857], [4.458, 4.421, 11.777], [0.117, 9.427, 10.586], [0.985, 2.749, 5.056], [1.237, 5.369, 5.182], [7.87, 1.91, 10.211], [6.233, 7.219, 5.801], [6.572, 4.59, 5.741], [0.334, 4.105, 5.753], [7.625, 7.774, 12.456], [0.627, 6.85, 16.749], [2.291, 8.121, 22.124], [0.528, 3.188, 23.939], [4.04, 7.008, 22.41], [5.786, 5.601, 21.925], [0.386, 6.624, 20.111], [4.22, 4.041, 19.858], [7.544, 0.381, 23.876], [5.74, 5.323, 19.856], [4.036, 3.192, 23.937], [0.534, 0.379, 23.882], [4.034, 1.757, 22.412], [1.995, 10.292, 15.106], [0.54, 7.005, 22.417], [9.457, 10.422, 19.786], [7.532, 3.191, 23.935], [7.611, 9.406, 19.84], [3.009, 3.322, 13.942], [2.355, 1.089, 18.156], [7.37, 4.114, 19.685], [9.282, 4.34, 23.512], [7.54, 1.423, 20.067], [5.784, 10.42, 19.846], [2.278, 0.344, 21.927], [9.054, 5.303, 19.713], [9.71, 1.072, 15.04], [8.747, 2.712, 15.735], [2.282, 4.34, 23.512], [0.726, 7.822, 18.546], [5.784, 2.872, 22.117], [0.454, 2.585, 18.286], [4.032, 5.632, 23.878], [0.53, 1.754, 22.41], [4.046, 8.44, 23.939], [7.122, 2.44, 18.336], [0.554, 1.432, 20.222], [5.785, 4.342, 23.506], [7.54, 8.44, 23.937], [5.79, 8.124, 22.115], [3.893, 2.546, 18.491], [3.911, 1.449, 20.293], [9.283, 5.6, 21.931], [2.281, 0.006, 19.878], [5.665, 9.102, 18.223], [9.293, 9.593, 23.508], [9.293, 8.122, 22.123], [7.785, 8.427, 16.416], [5.514, 3.551, 17.568], [8.841, 3.3, 17.684], [0.545, 8.437, 23.944], [4.039, 5.203, 15.699], [4.109, 7.838, 18.666], [9.074, 10.116, 16.384], [7.535, 1.756, 22.406], [5.793, 9.59, 23.507], [5.457, 1.134, 18.305], [0.598, 9.322, 20.139], [5.787, 0.348, 21.925], [7.531, 5.633, 23.884], [7.54, 7.007, 22.411], [4.036, 0.381, 23.88], [2.281, 2.868, 22.127], [9.288, 0.347, 21.92], [2.276, 5.596, 21.929], [0.108, 4.059, 19.621], [6.816, 3.184, 15.147], [9.943, 0.766, 17.984], [4.109, 6.671, 20.334], [0.534, 5.629, 23.889], [2.291, 9.59, 23.512], [7.526, 6.702, 20.283], [9.282, 2.875, 22.119], [2.195, 5.064, 19.805], [3.849, 8.065, 16.448], [8.766, 6.284, 17.974], [5.751, 6.558, 18.288], [2.745, 9.332, 12.517], [7.686, 1.138, 16.754], [2.338, 9.069, 18.277], [9.101, 4.564, 14.671], [10.011, 8.801, 15.085], [3.754, 1.946, 16.155], [9.258, 6.804, 15.77], [9.504, 8.885, 18.181], [1.798, 7.138, 14.319], [3.508, 10.246, 16.622], [1.533, 1.924, 14.952], [4.029, 9.366, 20.121], [1.158, 8.883, 13.767], [0.386, 3.005, 16.304], [7.411, 7.917, 18.375], [2.664, 6.561, 16.041], [4.903, 3.467, 15.496], [2.222, 3.61, 18.183]]}, "structure_after_r2SCAN": {"cell_angstrom": [10.5, 10.5, 29.0], "elements": "Si O Si O O O O O O Si O O Si O O O Si O O O Si O O O Si O O O O O Si O Si Si Si Si Si Si O O O O O Si Si O O O Si O O Si O Si Si O O Si O Si O O O O Si O O O O O Si O O O O Hf O O O O Hf O O Hf O Hf Hf O O O O O Hf O Hf O Hf O Hf Hf Hf O Hf O Hf O Hf O Hf O O Hf O O Hf O Hf O O O O O O Hf Hf Hf Hf O O O O Hf O O O O O O O O O Hf O O Eu O O O O O O O O O Eu O O Eu Eu O Zr O Zr Zr Zr O", "tags": "1101011001111011100000001111101011110001110010010010100110011011100100011222211212221212111121121112121222112221121122111211122112222222111122121111111111111111111111", "positions_angstrom": [[9.292, 3.975, 13.179], [8.664, 2.581, 12.566], [9.562, 9.841, 6.343], [10.278, 8.781, 11.98], [8.583, 8.67, 5.735], [0.364, 3.542, 13.348], [1.895, 2.038, 11.889], [3.155, 3.699, 7.898], [9.185, 4.072, 5.638], [3.374, 5.479, 11.32], [2.644, 0.557, 9.699], [0.179, 0.506, 10.597], [7.922, 8.161, 9.472], [2.905, 9.26, 7.631], [3.832, 8.795, 10.197], [5.859, 3.478, 9.729], [2.701, 9.471, 9.254], [1.441, 1.63, 7.334], [7.373, 2.01, 5.818], [2.531, 6.176, 7.348], [7.741, 3.559, 6.269], [5.068, 5.57, 7.628], [2.299, 7.861, 5.408], [6.284, 1.317, 8.089], [1.492, 1.436, 10.438], [1.249, 2.808, 9.598], [9.272, 9.018, 9.525], [3.824, 6.856, 11.984], [7.432, 0.069, 12.266], [8.574, 0.166, 7.36], [6.75, 9.08, 11.944], [7.752, 3.458, 7.925], [3.787, 8.491, 11.822], [6.939, 2.518, 8.986], [5.807, 3.828, 11.319], [7.557, 1.64, 11.797], [7.122, 0.737, 6.833], [2.515, 6.272, 5.73], [0.587, 4.054, 7.354], [1.913, 6.133, 18.161], [6.169, 2.451, 12.099], [3.408, 5.631, 9.723], [2.121, 0.061, 5.43], [1.067, 1.28, 5.765], [7.878, 6.251, 11.679], [4.037, 5.784, 5.254], [10.129, 0.573, 5.43], [1.301, 8.798, 9.714], [3.575, 5.255, 8.182], [0.416, 9.106, 6.855], [6.713, 5.124, 11.667], [7.108, 8.424, 6.434], [9.105, 5.403, 12.379], [5.492, 5.781, 6.067], [1.964, 9.177, 6.305], [6.795, 8.929, 10.338], [5.211, 9.066, 12.431], [1.657, 3.068, 8.07], [7.347, 8.009, 7.993], [1.882, 3.469, 12.686], [8.19, 6.698, 10.158], [6.373, 9.893, 6.274], [1.974, 4.849, 11.848], [4.336, 4.249, 11.762], [0.007, 9.37, 10.508], [0.985, 2.749, 5.056], [1.237, 5.369, 5.182], [7.817, 1.828, 10.187], [6.233, 7.219, 5.801], [6.572, 4.59, 5.741], [0.334, 4.105, 5.753], [7.466, 7.646, 12.494], [0.034, 6.514, 16.665], [1.637, 7.604, 22.06], [-0.126, 2.671, 23.875], [3.386, 6.491, 22.346], [5.132, 5.084, 21.861], [-0.299, 6.196, 20.032], [3.62, 3.586, 19.815], [6.89, -0.136, 23.812], [5.13, 4.872, 19.787], [3.382, 2.675, 23.873], [-0.12, -0.138, 23.817], [3.38, 1.24, 22.348], [1.552, 10.007, 15.069], [-0.114, 6.488, 22.353], [8.83, 9.957, 19.723], [6.878, 2.674, 23.871], [6.982, 8.952, 19.752], [2.804, 3.119, 13.952], [1.778, 0.652, 18.105], [6.757, 3.669, 19.635], [8.628, 3.824, 23.448], [6.891, 0.951, 20.008], [5.161, 9.976, 19.781], [1.624, -0.173, 21.863], [8.421, 4.88, 19.628], [9.13, 0.753, 14.988], [8.229, 2.387, 15.703], [1.628, 3.823, 23.448], [0.102, 7.42, 18.491], [5.13, 2.355, 22.053], [-0.174, 2.154, 18.269], [3.378, 5.115, 23.814], [-0.124, 1.237, 22.346], [3.392, 7.923, 23.875], [6.538, 2.015, 18.291], [-0.086, 0.961, 20.164], [5.131, 3.825, 23.442], [6.886, 7.924, 23.872], [5.136, 7.607, 22.051], [3.3, 2.128, 18.466], [3.285, 0.976, 20.234], [8.629, 5.084, 21.867], [1.659, -0.444, 19.812], [5.023, 8.688, 18.148], [8.639, 9.076, 23.444], [8.639, 7.605, 22.059], [7.19, 8.123, 16.313], [4.964, 3.149, 17.602], [8.267, 2.876, 17.676], [-0.109, 7.92, 23.88], [3.51, 4.886, 15.826], [3.491, 7.394, 18.622], [8.502, 9.784, 16.297], [6.881, 1.24, 22.342], [5.139, 9.073, 23.443], [4.844, 0.702, 18.236], [-0.032, 8.874, 20.063], [5.133, -0.169, 21.861], [6.877, 5.116, 23.82], [6.886, 6.49, 22.347], [3.382, -0.136, 23.816], [1.627, 2.352, 22.063], [8.634, -0.17, 21.856], [1.622, 5.079, 21.865], [-0.544, 3.61, 19.581], [6.337, 2.974, 15.138], [9.333, 0.342, 17.931], [3.485, 6.207, 20.269], [-0.12, 5.112, 23.825], [1.637, 9.073, 23.448], [6.887, 6.236, 20.219], [8.628, 2.358, 22.054], [1.559, 4.634, 19.73], [3.259, 7.653, 16.423], [8.138, 5.875, 17.888], [5.137, 6.144, 18.242], [2.525, 9.064, 12.598], [7.11, 0.792, 16.664], [1.72, 8.648, 18.234], [8.71, 4.246, 14.659], [9.537, 8.528, 15.005], [3.218, 1.662, 16.155], [8.674, 6.499, 15.622], [8.884, 8.467, 18.101], [1.294, 6.816, 14.23], [3.114, 9.877, 16.642], [1.162, 1.679, 14.958], [3.408, 8.915, 20.055], [0.781, 8.625, 13.752], [-0.187, 2.633, 16.293], [6.797, 7.501, 18.268], [2.055, 6.196, 15.991], [4.413, 3.196, 15.518], [1.607, 3.126, 18.141]]}, "run_times": ["melt and quench of 2 cells with the learned potential PET-MAD, 64 runs (166 atoms): 3,130 to 5,239 s each on 4 vCPUs (AMD EPYC, Intel Xeon).", "r²SCAN relaxation in VASP, 128 runs (166 atoms): 823 to 12,157 s each on 16 vCPUs (AMD EPYC, Intel Xeon).", "HSE06 single point in VASP, 4 runs (166 atoms): 1,653 to 2,322 s each on 16 vCPUs (AMD EPYC, Intel Xeon)."]}